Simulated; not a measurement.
{"formula": "Ba2Cu2USe5", "space_group": "C2/m", "property": "refractive index and optical absorption", "method": {"name": "r²SCAN+rVV10 by independent particles, moved to HSE06's gap, without excitons, local fields, phonons or spin–orbit coupling", "program": "dft", "known_error": "We have no test on magnets, and in our tests on 54 other crystals with direct gaps over 1.2 eV, it missed the refractive index measured below the gap by 3% on average."}, "notes": ["Spin–orbit coupling, which is left out, splits a partly filled f shell, and may change the gap and this spectrum markedly.", "The onsets share the error of HSE06's gap. We have no test on such magnets, and in our tests on four magnetic dioxides of actinides HSE06 missed the measured gap by 0.3 eV on average.", "Coordinates of k are in the reciprocal axes of the conventional cell.", "The remaining notes are on the crystal's structure and ground state.", "A partly filled 5f shell has several states in r²SCAN, and a calculation can end in one that is up to 0.1 eV per atom above the lowest, with another gap and another ranking of the magnetic orders.", "The ground state's moments on uranium are the spins alone, without the orbital moments that spin–orbit coupling brings. The real moments on uranium, and their order, may be quite different, or they may vanish.", "r²SCAN puts the filled 5f levels of uranium too high and the empty ones too low, so the real gap may be much wider than r²SCAN's.", "r²SCAN+rVV10 can choose the wrong magnetic order, or give one to a crystal that really has none."], "caution": "The crystal's structure or ground state is in some doubt; see the notes after the results.", "values": {"refractive_index_at_long_wavelengths": 2.66, "electronic_permittivity": 7.09, "refractive_index_at_589_nm": 3.06, "refractive_index_at_589_nm_by_polarisation": {"nearly perpendicular to the bc plane": 2.84, "along b": 3.11, "at 4° from c": 3.23}, "birefringence_at_long_wavelengths": 0.177, "birefringence_at_589_nm": 0.383, "abbe_number": null, "onset_of_direct_absorption_at_1_per_μm_eV": 1.7, "onset_above_band_gap_eV": 0.28, "onset_of_direct_absorption_at_10_per_μm_eV": 2.14, "direct_absorption_at_589_nm_per_μm": 8.7, "efficiency_of_an_ideal_solar_cell_0.5_μm_thick_by_direct_absorption_percent": 23.7}, "structure": {"cell": {"a": 14.038, "b": 4.226, "c": 9.679, "beta": 115.99}, "sites": [["Ba", "4i", 0.1753, 0, 0.7003], ["Cu", "4i", 0.4478, 0, 0.708], ["U", "2a", 0, 0, 0], ["Se", "2d", 0, 0.5, 0.5], ["Se", "4i", 0.1474, 0, 0.3107], ["Se", "4i", 0.3833, 0, 0.0624]], "relaxed_in": "r²SCAN+rVV10", "starting_structure": "a calculated one from the Materials Project"}, "ground_state": {"method": "r²SCAN+rVV10", "program": "dft", "energy_above_hull_meV_per_atom": 0, "magnetic_order": "ferromagnetic", "kind_of_order_is_decided_in_this_method": false}, "notes_on_the_results": {"notes": ["Every transition is moved up by 0.91 eV, which makes the least direct gap 1.52 eV, as in HSE06. The band gap in HSE06 is 1.42 eV, and without a phonon or the flip of a spin nothing is absorbed between the two.", "The transition across r²SCAN+rVV10's least direct gap, at the zone-boundary point k = (0, 0, 0.5), is forbidden or nearly so: its Kane energy 2|p|²/m is under 0.01 eV. The first transition at that point whose mean Kane energy is 1 eV or more lies 2.88 eV higher.", "Some polarisation reaches 1 per μm at 1.65 eV, and at 1.86 eV all of them do, a spread of 0.21 eV. The first polarisation lies along b and the last at 7° from a, 90° apart.", "Up to 9 eV, the mean ε₂, smoothed, has peaks of 2.9 at 2.3 eV, 7.6 at 5.4 eV and 8.0 at 8.0 eV.", "Light of 589 nm lies above the direct gap, so the index there is the real part of a complex one, which we haven't tested and which can change fast with the wavelength. The mean index doesn't rise from 656 nm to 486, where it is 3.08 and 2.79, so it has no Abbe number.", "Sunlight (AM1.5G) offers 32.0 mA/cm² above the band gap of 1.42 eV, of which a film 500 nm thick on a mirror, with no reflection at its front, absorbs 23.1 by direct transitions. With only the radiative loss of a perfect absorber with that gap, a film's efficiency would be 23.7%. That is as uncertain as the absorption near the edge.", "The shift exceeds the gap that it corrects, so the strength of the absorption near the edge is uncertain. Where that absorption is strong, the index is uncertain too, even at long wavelengths. In a magnet one shift for all transitions is crude, and those within an ion's own shell, which colour many such crystals, are missing. With uranium, spin–orbit coupling could lower the edge by anything from almost nothing to about 1.2 eV, depending on which states form it. If p, d or f levels of uranium form a band edge, spin–orbit coupling mixes them, which can brighten a weak or forbidden transition, though not one that parity forbids, and can shrink the spread between polarisations. r²SCAN+rVV10 misplaces the f levels of uranium, so the transitions from or to them are unreliable.", "The remaining notes are on the crystal's structure and ground state.", "The magnetic order is undecided, since the states that were compared may fill their orbitals differently."]}, "run_times": {"this_property": ["HSE06 single point with band energies, 2 runs (10 atoms, 30 k-points, bands at 6 k-points, spin-polarised): 8.5 to 33 min each on 16 vCPUs (AMD EPYC).", "PBEsol+U single point, 3 runs (10 atoms, 16 k-points, spin-polarised): 16 to 83 s each on 4 vCPUs (AMD EPYC), summing to 2.3 min.", "PBEsol+U search for the lowest filling of the orbitals (10 atoms, 16 k-points, spin-polarised, light settings): 4.1 min on 4 vCPUs (AMD EPYC).", "r²SCAN+rVV10 single point with independent-particle optics, 2 runs (10 atoms, 144 k-points, spin-polarised): 7.4 min (1 k-point for the optics, 38 empty bands) and 15 min (70 empty bands) on 16 vCPUs.", "Together these used 17 vCPU-hours."]}}